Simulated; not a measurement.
{"formula": "AgGaGe2O6", "space_group": "C2/c", "property": "Bader charges", "method": {"name": "r²SCAN, with Bader's analysis of the density", "program": "our DFT code", "known_error": "In our tests on over 100 crystals, our DFT code's and VASP's mean charges of an element differed by 0.01 e in the median, and by about 0.3 e at most, in perchlorates, where our DFT code's match a calculation with all the electrons."}, "notes": ["A Bader charge is not an oxidation state: in a salt it's usually smaller, and in an alloy it also counts how the atoms share the space.", "Our own script averages the atoms' charges, and gives any maximum of the density on a bond between two like atoms of a non-metal or metalloid to those atoms.", "The remaining notes are on the crystal's structure and ground state.", "r²SCAN puts Cu's and Ag's filled d levels too high, so such a compound's gap is typically 0.8 to 1.5 eV too narrow, and can close."], "values": {"mean_charges_e": {"Ag": 0.7, "Ga": 2.0, "Ge": 2.54, "O": -1.29}, "mean_basin_volumes_Å3": {"Ag": 19.2, "Ga": 9.1, "Ge": 7.9, "O": 15.9}}, "structure": {"cell": {"a": 10.01, "b": 10.891, "c": 5.489, "beta": 111.08}, "sites": [["Ag", "4e", 0, 0.0958, 0.25], ["Ga", "4e", 0, 0.7822, 0.25], ["Ge", "8f", 0.1889, 0.4179, 0.19], ["O", "8f", 0.0979, 0.2841, 0.065], ["O", "8f", 0.1254, 0.106, 0.6899], ["O", "8f", 0.1461, 0.461, 0.4626]], "relaxed_in": "r²SCAN", "starting_structure": "a calculated one from the Alexandria database"}, "ground_state": {"method": "r²SCAN", "program": "our DFT code", "energy_above_hull_meV_per_atom": 89, "magnetic_order": "none"}, "run_times": {"this_property": ["Our DFT code, r²SCAN single point with Bader charges (20 atoms, 168 k-points): 17 s on 16 vCPUs (AMD EPYC)."]}}